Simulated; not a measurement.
{"formula": "Ag3Sc3TiSe8", "space_group": "R-3m", "property": "Bader charges", "method": {"name": "r²SCAN, with Bader's analysis of the density", "program": "our DFT code", "known_error": "In our tests on over 100 crystals, our DFT code's and VASP's mean charges of an element differed by 0.01 e in the median, and by about 0.3 e at most, in perchlorates, where our DFT code's match a calculation with all the electrons."}, "notes": ["Sites are numbered by element in the order of the structure's list, and are given only where an element's atoms differ by 0.05 e or more.", "A Bader charge is not an oxidation state: in a salt it's usually smaller, and in an alloy it also counts how the atoms share the space.", "Our own script averages the atoms' charges, and gives any maximum of the density on a bond between two like atoms of a non-metal or metalloid to those atoms.", "The remaining notes are on the crystal's structure and ground state.", "r²SCAN puts Cu's and Ag's filled d levels too high, so such a compound's gap is typically 0.6 to 1.1 eV too narrow, and can close."], "values": {"mean_charges_e": {"Ag": 0.47, "Sc": 1.79, "Ti": 1.79, "Se": -1.07}, "charges_of_unlike_sites_e": {"Se1": -1.12, "Se2": -1.06}, "mean_basin_volumes_Å3": {"Ag": 19.6, "Sc": 10.8, "Ti": 9.9, "Se": 30.2}}, "structure": {"cell": {"a": 7.702, "c": 20.103}, "sites": [["Ag", "9d", 0.5, 0, 0.5], ["Sc", "9e", 0.5, 0, 0], ["Ti", "3a", 0, 0, 0], ["Se", "6c", 0, 0, 0.2562], ["Se", "18h", 0.1603, 0.8397, 0.074]], "relaxed_in": "r²SCAN", "starting_structure": "a calculated one from the Alexandria database"}, "ground_state": {"method": "r²SCAN", "program": "our DFT code", "energy_above_hull_meV_per_atom": 48, "magnetic_order": "none"}, "run_times": {"this_property": ["Our DFT code, r²SCAN single point with Bader charges (15 atoms, 5×5×5 k-mesh): 28 s on 4 vCPUs (AMD EPYC)."]}}